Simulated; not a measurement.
{"formula": "Bi2MnTiO6", "space_group": "Pm", "property": "phonon spectrum", "method": {"name": "harmonic phonons by finite displacements in r²SCAN+U", "program": "Our DFT code for the forces and phonopy 4.13 for the interpolation, with our own scripts for the force constants and sums", "known_error": "In our tests of r²SCAN, 11 of 136 crystals with a measured structure had an imaginary mode, and in 7 crystals whose lowest mode was at 20i to 73i cm⁻¹, VASP's lay within 9 cm⁻¹ of it."}, "notes": ["The force constants are from frozen waves at 8 distinct wavevectors, on a superlattice that is at least 9 Å across.", "The LO–TO splitting is from Born charges and ε∞ found by perturbation theory in our DFT code with PBEsol+U, on the crystal as relaxed in PBEsol+U, with a U of 3.9 eV on Mn, so the longitudinal modes and the highest frequency are less sure than the rest.", "The optical frequencies at Γ are without the shift of the longitudinal modes.", "The zone's boundary is listed only where a wave doubles the cell.", "The dispersion's lines are in the reciprocal axes of the conventional cell, and run from Γ up to the wave that doubles the primitive cell. A point with * is interpolated, which is least sure for the lowest branches, and can make a real mode imaginary. At ζ = 0 the longitudinal modes have their shift for that direction. On a superlattice under 10 Å across, a low mode with * can be off by half or more, as one was in our test of HfVGe.", "A negative frequency is an imaginary one.", "Wavevectors q are in the reciprocal axes of the conventional cell.", "The vibrations are calculated without spin–orbit coupling, which can shift them with such heavy atoms.", "The remaining notes are on the crystal's structure and ground state.", "In our tests on oxides, the gap in r²SCAN with a U missed measured ones by 0.5 eV on average, and was about as often too wide as too narrow.", "With spin–orbit coupling a gap in r²SCAN+U is usually too narrow, so it needn't be nearer the real one than the gap without.", "r²SCAN+U can choose the wrong magnetic order, or give one to a crystal that really has none."], "caution": "Some of these results are doubtful; see the notes after them.", "structure": {"cell": {"a": 4.911, "b": 5.429, "c": 5.43, "beta": 92.76}, "sites": [["Bi", "1a", 0, 0, 0], ["Bi", "1b", 0.0248, 0.5, 0.5374], ["Mn", "1a", 0.4445, 0, 0.5689], ["Ti", "1b", 0.4206, 0.5, 0.0874], ["O", "1a", 0.8473, 0, 0.6255], ["O", "1b", 0.7814, 0.5, 0.1084], ["O", "2c", 0.2894, 0.2669, 0.3243], ["O", "2c", 0.2864, 0.2593, 0.8407]], "relaxed_in": "r²SCAN+U (U = 1.7 eV on Mn and 1.4 eV on Ti)", "starting_structure": "a calculated one from the Alexandria database"}, "values": {"has_imaginary_modes": true, "most_imaginary_frequency_cm-1": -83, "most_imaginary_at": "q = (1/2, 0, 0)", "highest_frequency_cm-1": 814, "optical_frequencies_at_gamma_cm-1": [-80, 67, 104, 107, 119, 131, 147, 184, 197, 199, 229, 230, 284, 317, 320, 351, 354, 375, 416, 446, 446, 525, 558, 565, 596, 678, 726], "highest_longitudinal_frequency_at_gamma_cm-1": 793, "frequencies_at_zone_boundary_cm-1": {"q = (1/2, 0, 0)": [-83, 29, 31, 75, 80, 92, 107, 133, 148, 150, 156, 188, 212, 231, 233, 270, 302, 318, 336, 370, 375, 419, 447, 467, 529, 566, 568, 599, 705, 814], "q = (1/2, 0, 1/2)": [-83, 38, 59, 73, 83, 89, 112, 154, 155, 175, 175, 190, 207, 216, 239, 289, 300, 332, 370, 389, 415, 415, 485, 487, 516, 520, 546, 654, 676, 775], "q = (0, 0, 1/2)": [-78, 57, 61, 66, 84, 100, 105, 125, 162, 186, 205, 212, 218, 225, 228, 300, 302, 325, 376, 386, 405, 411, 487, 491, 520, 537, 590, 648, 679, 730], "q = (1/2, 1/2, 1/2)": [-58, 51, 56, 63, 85, 87, 114, 114, 156, 167, 174, 189, 200, 245, 284, 301, 329, 333, 386, 387, 427, 461, 463, 496, 501, 569, 574, 611, 642, 762], "q = (0, 1/2, 1/2)": [17, 41, 71, 78, 102, 103, 130, 144, 161, 168, 196, 207, 218, 229, 285, 305, 339, 341, 366, 372, 398, 465, 468, 518, 519, 575, 578, 610, 653, 724], "q = (0, 1/2, 0)": [37, 47, 54, 64, 67, 73, 120, 142, 160, 166, 196, 217, 228, 237, 271, 278, 309, 324, 355, 361, 375, 431, 483, 503, 530, 552, 560, 657, 668, 724], "q = (1/2, 1/2, 0)": [45, 51, 53, 72, 74, 80, 100, 141, 149, 188, 188, 192, 231, 233, 249, 276, 287, 332, 357, 369, 404, 428, 465, 487, 506, 546, 554, 653, 665, 780]}, "dispersion_cm-1": {"(ζ, 0, 0)": {"ζ = 0": [-80, 0, 0, 0, 72, 104, 107, 129, 131, 147, 184, 197, 199, 229, 249, 290, 317, 320, 351, 355, 381, 416, 446, 478, 530, 565, 568, 600, 703, 793], "ζ = 1/4*": [-81, 24, 25, 63, 74, 92, 107, 121, 137, 160, 175, 188, 203, 230, 242, 284, 308, 317, 344, 363, 378, 418, 446, 472, 529, 566, 568, 600, 704, 804], "ζ = 1/2": [-83, 29, 31, 75, 80, 92, 107, 133, 148, 150, 156, 188, 212, 231, 233, 270, 302, 318, 336, 370, 375, 419, 447, 467, 529, 566, 568, 599, 705, 814]}, "(0, ζ, 0)": {"ζ = 0": [-59, 0, 0, 0, 67, 107, 119, 129, 147, 149, 184, 197, 204, 230, 268, 284, 320, 326, 354, 357, 375, 441, 446, 488, 525, 558, 596, 631, 678, 726], "ζ = 1/4*": [-24, 27, 38, 49, 65, 92, 121, 137, 150, 169, 188, 205, 213, 233, 267, 285, 313, 326, 353, 360, 373, 439, 460, 494, 528, 553, 584, 642, 675, 725], "ζ = 1/2": [37, 47, 54, 64, 67, 73, 120, 142, 160, 166, 196, 217, 228, 237, 271, 278, 309, 324, 355, 361, 375, 431, 483, 503, 530, 552, 560, 657, 668, 724]}, "(0, 0, ζ)": {"ζ = 0": [-80, 0, 0, 0, 80, 104, 107, 131, 142, 147, 192, 199, 207, 229, 239, 292, 317, 332, 351, 374, 411, 416, 446, 482, 549, 565, 575, 638, 680, 730], "ζ = 1/4*": [-79, 34, 38, 62, 83, 103, 103, 131, 152, 175, 188, 209, 212, 225, 235, 301, 311, 323, 361, 382, 408, 415, 459, 486, 543, 550, 583, 642, 680, 730], "ζ = 1/2": [-78, 57, 61, 66, 84, 100, 105, 125, 162, 186, 205, 212, 218, 225, 228, 300, 302, 325, 376, 386, 405, 411, 487, 491, 520, 537, 590, 648, 679, 730]}}, "density_of_states": {"bin_width_cm-1": 50, "percent_of_modes": [5, 12, 8, 11, 9, 5, 7, 8, 4, 6, 6, 5, 3, 3, 1, 2, 0], "percent_imaginary": 2.6}, "mean_frequency_cm-1": null, "zero_point_energy_meV_per_atom": null, "vibrational_entropy_J_per_K_mol_atoms": null, "isochoric_heat_capacity_J_per_K_mol_atoms": null}, "ground_state": {"method": "r²SCAN+U", "program": "our DFT code", "energy_above_hull_meV_per_atom": 37, "magnetic_order": "antiferromagnetic"}, "notes_on_the_results": {"notes": ["There are imaginary modes at 5 of the 8 wavevectors that were calculated. The lowest calculated mode is 83i cm⁻¹ at q = (1/2, 0, 0). It has 50% of its kinetic energy on Bi and 46% on O, and moves the atoms mostly along b. O moves furthest. So the crystal would distort at 0 K, unless zero-point motion prevents it. Heat can make such a structure stable, which harmonic phonons can't show.", "The sums over the modes don't count as values, since they need every mode to be real. With every imaginary mode, which is 2.6% of all, taken as a real one of the same size, the sums over the zone give a mean frequency of 307 cm⁻¹, a zero-point energy of 57.0 meV per atom, and at 298 K an entropy of 25.3 and a heat capacity of 20.1 J/(K·mol of atoms). The lowest gap in the spectrum runs from 708 to 724 cm⁻¹.", "The forces are those of its calculated antiferromagnetic order at 0 K."]}, "run_times": {"this_property": ["Our DFT code, r²SCAN+U single point, 151 runs (spin-polarised): from 22 s (20 atoms, 96 k-points) to 5.0 min (40 atoms, 48 k-points) on 16 vCPUs, summing to 5.4 h.", "Our DFT code, PBEsol+U single point (20 atoms, 36 k-points, spin-polarised): 35 s on 4 vCPUs (Intel Xeon).", "Our DFT code, PBEsol+U single point (20 atoms, 150 k-points, spin-polarised): 36 s on 16 vCPUs (Intel Xeon).", "Our DFT code, PBEsol+U relaxation (20 atoms, 36 k-points, spin-polarised, 7 steps): 38 s on 16 vCPUs (Intel Xeon).", "Our DFT code, PBEsol+U single point with band energies, 2 runs (20 atoms, 150 k-points, spin-polarised): 36 s (bands at 12 k-points) and 51 s (bands at 66 k-points) on 16 vCPUs (Intel Xeon).", "Our DFT code, PBEsol+U DFPT permittivity and Born charges with their ground state (20 atoms, 60 k-points, further k-points of its own for the field's response, spin-polarised): 2.9 min on 16 vCPUs (Intel Xeon).", "phonopy, phonon spectrum and thermal properties from given force constants (10 atoms): 3 s on 4 vCPUs (Intel Xeon).", "phonopy, phonon density of states from given force constants (10 atoms): 2 s on 4 vCPUs (Intel Xeon).", "phonopy, phonon dispersion from given force constants (10 atoms): 2 s on 4 vCPUs (Intel Xeon).", "Together these used 89 vCPU-hours."]}}